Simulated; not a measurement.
{"formula": "Ba3NpN4", "space_group": "Pmn2_1", "property": "band gap", "method": {"name": "HSE06, without phonons or spin–orbit coupling", "program": "dft", "known_error": "We have no test on such magnets, and in our tests on four magnetic dioxides of actinides HSE06 missed the measured gap by 0.3 eV on average."}, "notes": ["Whether the gap is direct is judged in the zone of the magnetic cell, which is twice as large as the crystal's primitive cell and folds its bands.", "Spin–orbit coupling, which is left out, splits a partly filled f shell, and may change this gap markedly.", "The remaining notes are on the crystal's structure and ground state.", "A partly filled 5f shell has several states in r²SCAN, and a calculation can end in one that is up to 0.1 eV per atom above the lowest, with another gap and another ranking of the magnetic orders.", "The ground state's moments on neptunium are the spins alone, without the orbital moments that spin–orbit coupling brings. The real moments on neptunium, and their order, may be quite different, or they may vanish.", "r²SCAN puts the filled 5f levels of neptunium too high and the empty ones too low, so the real gap may be much wider than r²SCAN's.", "r²SCAN can choose the wrong magnetic order, or give one to a crystal that really has none."], "structure": {"cell": {"a": 10.995, "b": 5.489, "c": 5.462}, "sites": [["Ba", "2a", 0, 0.243, 0], ["Ba", "4b", 0.2498, 0.7459, 0.0008], ["Np", "2a", 0, 0.7292, 0.5187], ["N", "2a", 0, 0.3449, 0.4955], ["N", "2a", 0, 0.7347, 0.9063], ["N", "4b", 0.1804, 0.753, 0.4995]], "relaxed_in": "r²SCAN", "starting_structure": "a calculated one from the Alexandria database"}, "values": {"band_gap_eV": 1.59, "gap_type": "indirect", "least_direct_gap_eV": 1.68, "band_gap_with_spin_orbit_eV": null}, "ground_state": {"method": "r²SCAN", "program": "dft", "energy_above_hull_meV_per_atom": 6, "band_gap_eV": 0.55, "band_gap_with_spin_orbit_eV": 0.4, "magnetic_order": "antiferromagnetic"}, "notes_on_the_results": {"notes": ["HSE06 with spin–orbit coupling isn't set up here for magnets. The change that the coupling makes in r²SCAN would leave a gap of 1.44 eV, but what it does to this partly filled shell there needn't hold in HSE06."]}, "run_times": {"this_property": ["HSE06 single point with band energies, 2 runs (32 atoms, 16 k-points, bands at 4 k-points, spin-polarised): 18 to 27 min each on 32 vCPUs (Intel Xeon).", "PBEsol+U single point, 2 runs (32 atoms, 4 k-points, spin-polarised): 73 s to 1.7 min each on 4 vCPUs (Intel Xeon).", "PBEsol+U search for the lowest filling of the orbitals (32 atoms, 4 k-points, spin-polarised, light settings): 93 s on 4 vCPUs (Intel Xeon).", "Together these used 24 vCPU-hours."]}}